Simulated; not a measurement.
{"formula": "Zr(SO4)2", "space_group": "Pnma", "property": "effective masses", "method": {"name": "r²SCAN without spin–orbit coupling or phonons, as the bare bands' conductivity masses, averaged over each edge's carriers at 300 K", "program": "The DFT code and BoltzTraP2 26.3.1", "known_error": "We have no test on bands as narrow as its holes', whose masses depend strongly on the functional, and whose real carriers often hop as small polarons, while in our tests the electrons' masses of 12 semiconductors were 8% off HSE06's."}, "notes": ["A carrier's mass is the harmonic mean over directions.", "The distance to the next band is the least at one k-point, among the states within 0.1 eV of the edge.", "Coordinates of k are in the reciprocal axes of the conventional cell.", "The remaining notes are on the crystal's structure and ground state.", "The gap in r²SCAN is typically 20 to 30% too narrow, by our tests."], "values": {"electron_mass_mₑ": 1.9, "electron_masses_by_direction_mₑ": {"along b": 0.72, "along c": 5.1, "along a": 30}, "electron_density_of_states_mass_mₑ": 4.9, "effective_density_of_conduction_states_at_300_K_per_cm3": 2.7e+20, "conduction_bottom_at": "zone-boundary point k = (0.5, 0, 0)", "distance_to_the_next_conduction_band_eV": 0.0, "hole_mass_mₑ": 7.9, "hole_masses_by_direction_mₑ": {"along b": 4.3, "along a": 12, "along c": 16}, "hole_density_of_states_mass_mₑ": 9.8, "effective_density_of_valence_states_at_300_K_per_cm3": 7.7e+20, "valence_top_at": "Γ", "distance_to_the_next_valence_band_eV": 0.0}, "structure": {"cell": {"a": 8.628, "b": 5.472, "c": 10.974}, "sites": [["Zr", "4c", 0.2448, 0.25, 0.1038], ["S", "4c", 0.1469, 0.25, 0.4075], ["S", "4c", 0.4989, 0.25, 0.6553], ["O", "4c", 0.0693, 0.25, 0.9675], ["O", "4c", 0.1081, 0.25, 0.747], ["O", "4c", 0.2613, 0.25, 0.3081], ["O", "4c", 0.4879, 0.25, 0.1428], ["O", "8d", 0.1052, 0.5334, 0.1622], ["O", "8d", 0.1672, 0.0297, 0.4825]], "relaxed_in": "r²SCAN", "starting_structure": "a calculated one from the Materials Project"}, "ground_state": {"method": "r²SCAN", "program": "dft", "energy_above_hull_meV_per_atom": 0, "magnetic_order": "none"}, "notes_on_the_results": {"notes": ["Two bands meet at the conduction bottom."]}, "run_times": {"this_property": ["r²SCAN single point with band energies, 6 runs (44 atoms, 24 k-points): from 9 s (bands at 4 k-points) to 56 s (bands at 320 k-points) on 16 vCPUs (AMD EPYC), summing to 3.8 min.", "BoltzTraP2, band interpolation and Boltzmann transport (44 atoms, 18 bands, 413 irreducible k-points): 9 s on 4 vCPUs (AMD EPYC).", "Together these used 61 vCPU-minutes."]}}